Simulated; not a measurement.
{"formula": "Cs2Pb2S3", "space_group": "P2_1/c", "property": "electric field gradients and quadrupole couplings", "method": {"name": "r²SCAN+rVV10", "program": "dft", "known_error": "In our tests on 74 crystals, 83 quadrupole couplings of various elements lay typically 10% from the measured ones, and within 25% four times in five, though small ones can be far off."}, "notes": ["The gradients are for atoms at rest. Vzz is the tensor's principal value of largest size. A coupling is the size of eQVzz/h, for the isotope's tabulated quadrupole moment Q (Stone, IAEA, INDC(NDS)-0833, 2021). A site's number counts its element's sites in the structure's order.", "Spin–orbit coupling is left out, which can move the gradients at and beside Pb. In our tests it moved some heavy elements' by next to nothing, and Bi's in Bi₂Se₃ by over half.", "We haven't compared a gradient at Pb with measurement, so the known error doesn't cover it.", "The remaining notes are on the crystal's structure and ground state.", "Without spin–orbit coupling, the gap in r²SCAN+rVV10 of a compound of Pb, Bi or Po can be far wider than the real one, as it is in PbTe and Bi₂Te₃.", "With spin–orbit coupling a gap in r²SCAN+rVV10 is usually too narrow, so it needn't be nearer the real one than the gap without."], "caution": "Some of these results are doubtful; see the notes after them.", "structure": {"cell": {"a": 7.287, "b": 8.378, "c": 8.214, "beta": 100.84}, "sites": [["Cs", "4e", 0.189, 0.1449, 0.387], ["Pb", "4e", 0.3161, 0.661, 0.4783], ["S", "2a", 0, 0, 0], ["S", "4e", 0.4469, 0.032, 0.7694]], "relaxed_in": "r²SCAN+rVV10", "starting_structure": "a calculated one from the Open Quantum Materials Database"}, "values": {"sites": {"Cs": {"Vzz_1e21_V_per_m2": 8.39, "asymmetry": 0.83, "isotope": "133Cs", "quadrupole_coupling_size_MHz": 0.696, "highest_NQR_line_MHz": 0.138}, "Pb": {"Vzz_1e21_V_per_m2": -24.8, "asymmetry": 0.31}, "S1": {"Vzz_1e21_V_per_m2": 12.4, "asymmetry": 0.16, "Vzz_axis": "towards a neighbouring Pb", "isotope": "33S", "quadrupole_coupling_size_MHz": 20.9, "highest_NQR_line_MHz": 10.5}, "S2": {"Vzz_1e21_V_per_m2": -8.32, "asymmetry": 0.23, "Vzz_axis": "at 88° to its shortest bond (to Pb)", "isotope": "33S", "quadrupole_coupling_size_MHz": 14.0, "highest_NQR_line_MHz": 7.05}}}, "ground_state": {"method": "r²SCAN+rVV10", "program": "dft", "energy_above_hull_meV_per_atom": 10, "magnetic_order": "none"}, "notes_on_the_results": {"notes": ["By Löwdin's projections, S1's p orbital along the axis of Vzz holds 1.35 electrons, and the two across it 1.69 each on average; S2's p orbital along the axis of Vzz holds 1.70 electrons, and the two across it 1.48 each on average. These counts move charge from anions to cations, so they compare only between sites with like neighbours, and to about 0.03 electron. In our tests such counts followed large changes of a gradient, but not always those of about 10%.", "Where the asymmetry is near 1, Vzz's sign and axis say little.", "The remaining notes are on the crystal's structure and ground state.", "Another structure of this formula, one from our own calculations in space group C2/c, lies 8 meV per atom below the crystal."]}, "run_times": {"this_property": ["r²SCAN+rVV10 single point with electric field gradients (14 atoms, 90 k-points): 14 s on 16 vCPUs (Intel Xeon).", "r²SCAN+rVV10 single point (14 atoms, 90 k-points): 42 s on 16 vCPUs (Intel Xeon).", "Together these used 15 vCPU-minutes."]}}